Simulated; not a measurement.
{"formula": "NiCo(TeO3)2", "space_group": "C2", "property": "relaxed structure and formation energy", "method": {"name": "r²SCAN+U (U = 2.4 eV on Ni and 2.3 eV on Co)", "program": "our DFT code", "known_error": "On oxides and halides with a U in our tests, it missed measured formation enthalpies by 0.03 eV per atom and volumes by 1% on average. Its competing phases and elements may have used any of our builds. Put on one zero, their energies agreed within 0.13 meV per atom in nine of ten, but about one magnetic run in fifty ended in another state."}, "notes": ["A learned potential took the relaxation's first steps, and DFT finished it. No distortion of lower symmetry was looked for, except any that an order of spins or orbitals brings, so the crystal may be unstable against one.", "The values with spin–orbit coupling rest on a further run, with no atom moved and the spins started along c. All the others leave it out. In our tests on six compounds, our DFT code and VASP differed by 0.01 eV per atom on average in the coupling's effect on the formation energy.", "The hull is built from a list of measured and predicted phases of these elements, in the same method. Most of those were relaxed by a learned potential and then loosely by DFT, which in a few left the potential's cell as it was.", "The energies of the metals with a U, and of O₂, F₂ and Cl₂, each have a shift that is fitted to measured formation enthalpies.", "A label such as O1 counts that element's sites, in the structure's order.", "The formation energy is relative to Ni's fitted energy, Co's fitted energy, trigonal Te and O₂'s fitted energy.", "Our list of phases has no other structure of this formula, so none was compared.", "In our tests on oxides, the gap in r²SCAN with a U missed measured ones by 0.5 eV on average, and was about as often too wide as too narrow.", "r²SCAN+U can choose the wrong magnetic order, or give one to a crystal that really has none."], "caution": "Some of these results are doubtful; see the notes after them.", "structure": {"cell": {"a": 9.413, "b": 6.586, "c": 5.826, "beta": 127.56}, "sites": [["Ni", "2a", 0, 0, 0], ["Co", "2b", 0, 0.5864, 0.5], ["Te", "4c", 0.2329, 0.1677, 0.7704], ["O", "4c", 0.0406, 0.2022, 0.7845], ["O", "4c", 0.071, 0.7484, 0.839], ["O", "4c", 0.2325, 0.443, 0.6734]], "relaxed_in": "r²SCAN+U (U = 2.4 eV on Ni and 2.3 eV on Co)", "before_relaxation": {"source": "a calculated one from the Alexandria database", "space_group": "C2", "cell": {"a": 9.416, "b": 6.842, "c": 5.847, "beta": 127.97}, "sites": [["Ni", "2a", 0, 0, 0], ["Co", "2b", 0, 0.5957, 0.5], ["Te", "4c", 0.2301, 0.1742, 0.7583], ["O", "4c", 0.0333, 0.1945, 0.7721], ["O", "4c", 0.0727, 0.7507, 0.8398], ["O", "4c", 0.2292, 0.4452, 0.6701]]}}, "values": {"formation_energy_eV_per_atom": -1.2, "energy_above_hull_meV_per_atom": 46, "band_gap_eV": 2.85, "gap_is_direct": false, "least_direct_gap_eV": 3.25, "density_g_per_cm3": 5.44, "volume_Å3_per_atom": 14.31, "magnetic_order": "ferrimagnetic", "kind_of_order_is_decided_in_this_method": true, "net_moment_μB_per_formula_unit": 1.0, "formation_energy_with_spin_orbit_eV_per_atom": -1.189, "band_gap_with_spin_orbit_eV": 2.84, "dimensions_of_bonding": 3, "is_polar": true, "nearest_neighbours_Å": {"Te–O": 1.88, "Co–O": 1.97, "Ni–O": 2.02}, "neighbours": {"Ni": "6 O (2 at 2.02, 2 at 2.06 and 2 at 2.20 Å) [NiO₆ octahedron, angles 75 to 98°]", "Co": "4 O (2 at 1.97 and 2 at 2.00 Å) [CoO₄ tetrahedron, angles 99 to 124°]", "Te": "3 O (1 at 1.88, 1 at 1.90 and 1 at 1.94 Å) [TeO₃ trigonal pyramid]", "O1": "1 Te at 1.88 Å and 1 Ni at 2.02 Å (Te–O–Ni 120°)", "O2": "1 Te at 1.94 Å, 1 Co at 1.97 Å and 1 Ni at 2.20 Å", "O3": "1 Te at 1.90 Å, 1 Co at 2.00 Å and 1 Ni at 2.06 Å"}, "shortest_distances_of_other_pairs_Å": {"Ni–Co": 3.77}, "lowest_mixture_of_other_formulas": [{"formula": "Co2Te3O8", "space_group": "C2/c", "share_of_atoms": 0.65, "formation_energy_eV_per_atom": -1.256, "structure_is_from": "the Materials Project"}, {"formula": "Ni2Te3O8", "space_group": "C2/c", "share_of_atoms": 0.217, "formation_energy_eV_per_atom": -1.225, "structure_is_from": "the Materials Project"}, {"formula": "NiO", "space_group": "Fm-3m", "share_of_atoms": 0.133, "formation_energy_eV_per_atom": -1.234, "structure_is_from": "the Materials Project"}], "energy_above_that_mixture_meV_per_atom": 46}, "notes_on_the_results": {"notes": ["Through its 6 O, Ni shares edges with 2 Te, and corners with 4 Co and 2 Te. Through its 4 O, Co shares corners with 4 Ni and 4 Te. Through its 3 O, Te shares an edge with 1 Ni, and corners with 1 Ni and 2 Co.", "Occupations of the d shells' natural orbitals, out of 1 for each spin, with U = 2.3 eV on Co and 2.4 eV on Ni: Ni, majority 1.00 × 3, 0.99 × 2 and minority 1.00 × 3, 0.14, 0.13; Co, majority 1.00 × 2, 0.99 × 3 and minority 0.99 × 2, 0.10 × 2, 0.07.", "The electrons with a U may settle in several states, and this is the lowest that a search found in this cell.", "The band gap runs from the top of the valence bands at the zone-boundary point k = (0, 0, 0.5) in the minority spin to the bottom of the conduction bands at the zone-boundary point k = (0.5, 0.5, −0.5) in the other. The least direct gap within one spin lies at the zone-boundary point k = (0.5, 0.5, −0.5). Here k is in the reciprocal axes of the conventional cell."]}, "run_times": {"relaxation_and_ground_state": ["The learned potential PET-OMat, first guess at the structure, which DFT may not use (10 atoms): 12 s on 4 vCPUs (AMD EPYC).", "Our DFT code, r²SCAN+U single point, 11 runs: from 10 s (10 atoms, 4×4×4 k-mesh, light settings) to 26 s (10 atoms, 60 k-points, spin-polarised) on 4 vCPUs (AMD EPYC), summing to 3.2 min.", "Our DFT code, r²SCAN+U single point, 8 runs (spin-polarised): from 10 s (20 atoms, 32 k-points, light settings) to 23 s (10 atoms, 294 k-points) on 16 vCPUs (AMD EPYC), summing to 1.9 min.", "Our DFT code, r²SCAN+U search for the lowest filling of the orbitals, 2 runs (10 atoms, 3×3×3 k-mesh, spin-polarised, light settings): 20 to 52 s each on 4 vCPUs (AMD EPYC).", "Our DFT code, r²SCAN+U relaxation, 3 runs (spin-polarised): from 18 s (10 atoms, 60 k-points, 9 steps) to 25 s (20 atoms, 32 k-points, 6 steps) on 16 vCPUs (AMD EPYC), summing to 63 s.", "Our DFT code, r²SCAN+U single point with band energies, 3 runs (10 atoms, 294 k-points, spin-polarised): from 17 s (bands at 15 k-points) to 31 s (bands at 136 k-points) on 16 vCPUs (AMD EPYC), summing to 67 s.", "Our DFT code, r²SCAN+U single point with band energies (10 atoms, 45 k-points, bands at 15 k-points, spin-polarised): 20 s on 4 vCPUs (AMD EPYC).", "Our DFT code, r²SCAN+U+SOC single point with band energies (10 atoms, 45 k-points, bands at 15 k-points): 18 s on 16 vCPUs (AMD EPYC).", "Together these used 90 vCPU-minutes."]}}